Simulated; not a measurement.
{"formula": "Na2BeF4", "space_group": "Pnma", "property": "band gap", "method": {"name": "HSE06, without phonons or spin–orbit coupling, but for the values that name the coupling", "program": "dft"}, "values": {"band_gap_eV": 9.14, "gap_type": "direct", "valence_top_at": "Γ", "conduction_bottom_at": "Γ", "least_direct_gap_eV": 9.14, "band_gap_with_spin_orbit_eV": 9.14}, "structure": {"cell": {"a": 10.848, "b": 6.509, "c": 4.863}, "sites": [["Na", "4a", 0, 0, 0], ["Na", "4c", 0.2213, 0.25, 0.4874], ["Be", "4c", 0.4041, 0.25, 0.9258], ["F", "4c", 0.038, 0.25, 0.696], ["F", "4c", 0.4063, 0.25, 0.2426], ["F", "8d", 0.1611, 0.5576, 0.3024]], "relaxed_in": "r²SCAN", "starting_structure": "a calculated one from the Materials Project"}, "ground_state": {"method": "r²SCAN", "program": "dft", "energy_above_hull_meV_per_atom": 0, "band_gap_eV": 7.72, "magnetic_order": "none"}, "notes_on_the_results": {"notes": ["Spin–orbit coupling doesn't change the gap in r²SCAN on this structure, and so is taken not to change HSE06's."], "on_the_method": {"known_error": "In our tests on 19 halides to which it gave over 6 eV, HSE06 was 2 eV narrower than the measured gap on average."}}, "run_times": {"this_property": ["HSE06 single point with band energies (28 atoms, 18 k-points, bands at 6 k-points): 25 s on 16 vCPUs (AMD EPYC).", "r²SCAN+SOC single point with band energies (28 atoms, 36 k-points, with a search for the band edges over many further k-points): 18 s on 16 vCPUs (AMD EPYC).", "Together these used 11 vCPU-minutes.", "Of these, the runs added for a study of the band edges with spin–orbit coupling (methods run: r²SCAN+SOC) used 4.8 vCPU-minutes.", "A calculation may also rest on runs that weren't added for it."]}}